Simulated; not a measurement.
{"material": "amorphous Sb₄₇Te₂₉S₂₄", "family": "selector and phase-change alloys", "design": {"base": "Sb", "second": "S", "second_percent": 24, "third": "Te", "third_percent": 29, "fourth": null, "fourth_percent": 0}, "nominal_atomic_percent": {"S": 24.0, "Sb": 47.0, "Te": 29.0}, "method": "One cell of this glass, which learned potentials quenched from the melt and DFT then relaxed. One cell's values scatter about the glass's. The melts were cooled under a load, which was chosen to bring six trial glasses near their measured densities. So fast a quench leaves more disorder than a real glass has, and the composition may really crystallise or unmix. VASP then calculated the cells in r²SCAN+rVV10 at one k-point, without spin. A cell counts as relaxed if no force is over 0.15 eV/Å. A learned potential proposes how the ions follow a strain or a field, and directions in which it slides are pinned. That can leave one cell's modulus a fifth too high. The moduli are Voigt's averages, an upper bound. Neighbours are counted within 0.4 Å of the sum of their covalent radii but not across four-membered rings, and their means are over the atoms. The mean bond length averages each kind of bond's median. The formation energy is from the elements' crystals and molecules, whose runs had their own cutoff and k-meshes, with no correction. The electrons' responses are plain r²SCAN's. The spectrum is of independent electrons on a finer mesh, with the empty bands raised by HSE06's shift. Tauc's line is fitted where α is 100,000 to 400,000 per cm. The index is at 1550 nm, from that spectrum alone. The index leaves out the defects' absorption, below the Tauc gap or under 0.25 eV in r²SCAN. A nearly gapless cell's index can be a fifth from the others'.", "check_against_measurements": {"summary": "Against measurements on chalcogenide films and glasses, this method's mean error, and its root-mean-square error in a change, were: density 3% low and 4% (32 cases, and 1 with no value); Young's modulus 14% low and 20% (32 cases); index 7% high and 11% (18 cases); dielectric constant κ 4% high and 24% (8 cases, and 2 with no value); Tauc gap 22% low and 29% (27 cases). Over amorphous materials of all sorts, they were 1% high and 2% for 50 bond lengths, and 1% high and 13% for 53 coordination numbers. Between like materials the Tauc gap did no better than predicting no change. There were too few cases to judge dielectric constant κ. No formation energy or thermal conductivity was compared.", "properties": {"density": {"bar": "met", "least_change_taken_as_resolved": "10%"}, "Young's modulus": {"bar": "missed, with an error in a change of 20%, against a bar of 13% and 44% for predicting no change", "least_change_taken_as_resolved": "22%"}, "refractive index": {"bar": "missed, with an error in a change of 11%, against a bar of 3.5% and 22% for predicting no change", "least_change_taken_as_resolved": "13%"}, "mean bond length": {"bar": "missed, with an error in a change of 2.7% among films, against a bar of 2% and 22% for predicting no change", "least_change_taken_as_resolved": "4%"}, "mean coordination number": {"bar": "missed, with an error in a change of 13% (15% among films), against a bar of 10% and 69% for predicting no change", "least_change_taken_as_resolved": "17%"}}, "failed": {"Tauc gap, between like materials": "an error in a change of 29%, against a bar of 9% and 24% for predicting no change"}}, "atoms_in_the_cell": {"S": 24, "Sb": 48, "Te": 29}, "density_g_per_cm3": 5.37, "youngs_modulus_gpa": 24.415, "mean_coordination": 2.653, "mean_bond_length_angstrom": 2.748, "formation_energy_ev_per_atom": -0.057, "refractive_index": 4.912, "tauc_gap_ev": 0.453, "bulk_modulus_gpa": 19.584, "shear_modulus_gpa": 9.447, "hse06_gap_between_levels_at_gamma_ev": 0.647, "failures": ["It gave no response to a field. The electrons didn't reach self-consistency."], "structure_from_the_learned_potential": {"cubic_cell_side_angstrom": 14.593, "positions_angstrom": {"S": [[5.0, 6.019, 8.177], [4.52, 9.864, 10.918], [1.0, 1.469, 5.357], [9.381, 11.674, 3.472], [9.25, 7.699, 5.159], [8.302, 4.863, 2.872], [0.414, 13.45, 13.023], [5.818, 2.109, 2.18], [4.368, 14.581, 4.732], [13.31, 11.255, 10.228], [7.767, 2.368, 5.422], [14.154, 2.255, 13.476], [10.849, 10.849, 6.688], [0.376, 5.511, 14.327], [3.449, 11.481, 6.26], [4.046, 13.612, 12.578], [1.805, 9.684, 8.901], [3.513, 6.678, 12.467], [4.076, 3.142, 6.161], [2.317, 12.843, 9.816], [14.491, 6.578, 7.853], [0.261, 1.078, 8.896], [3.193, 10.654, 2.682], [8.896, 5.183, 8.026]], "Sb": [[1.253, 11.637, 3.854], [6.434, 4.245, 4.49], [11.635, 11.708, 4.502], [2.75, 7.979, 14.437], [6.935, 0.241, 3.58], [5.177, 3.757, 11.809], [11.235, 9.956, 9.608], [5.616, 7.93, 11.97], [1.449, 7.052, 9.743], [8.456, 9.981, 6.047], [11.491, 7.688, 6.161], [10.181, 2.972, 6.894], [3.13, 5.351, 6.693], [10.083, 8.063, 2.066], [4.764, 0.686, 0.242], [12.961, 11.731, 12.644], [2.987, 2.096, 4.005], [14.273, 0.214, 3.7], [2.112, 0.109, 11.434], [11.46, 5.512, 2.433], [13.903, 7.052, 1.927], [12.0, 1.587, 0.116], [12.539, 0.23, 8.483], [6.72, 7.01, 1.544], [9.462, 12.46, 10.736], [8.085, 4.919, 10.371], [7.029, 6.336, 6.695], [12.35, 8.912, 3.678], [3.791, 9.17, 7.151], [14.384, 10.79, 1.509], [10.074, 11.376, 1.094], [5.667, 10.621, 8.883], [1.846, 14.098, 7.773], [6.316, 2.29, 7.725], [13.59, 4.651, 12.44], [8.651, 13.763, 0.089], [0.866, 3.283, 0.955], [9.454, 2.49, 11.22], [0.098, 4.04, 7.982], [4.989, 11.432, 4.314], [14.287, 9.945, 7.693], [1.863, 12.092, 14.533], [5.174, 14.288, 7.139], [3.125, 6.858, 4.098], [5.874, 14.281, 10.971], [11.774, 6.996, 9.679], [6.942, 1.673, 12.816], [8.148, 3.083, 1.03]], "Te": [[11.992, 5.03, 5.321], [7.486, 13.029, 6.244], [7.979, 8.966, 8.725], [5.878, 8.735, 4.762], [5.367, 9.26, 14.535], [6.362, 12.798, 1.51], [0.63, 9.136, 5.127], [14.085, 12.671, 6.837], [11.352, 14.121, 12.101], [12.063, 3.238, 9.204], [10.636, 3.955, 14.066], [9.816, 6.682, 11.696], [13.845, 7.653, 11.53], [4.354, 5.528, 1.94], [9.664, 0.864, 2.429], [8.725, 0.959, 8.859], [7.083, 5.42, 13.844], [1.61, 9.909, 12.726], [4.083, 1.976, 9.752], [10.338, 10.171, 12.314], [11.982, 8.008, 14.544], [3.238, 2.822, 13.618], [1.232, 4.119, 10.606], [1.862, 0.228, 1.789], [7.253, 12.122, 12.436], [11.724, 0.721, 5.824], [12.481, 12.889, 1.327], [13.061, 2.618, 2.6], [1.068, 4.924, 3.748]]}}, "structure_relaxed_by_dft": {"cubic_cell_side_angstrom": 14.72, "positions_angstrom": {"S": [[4.866, 5.955, 8.212], [4.576, 9.421, 10.718], [0.99, 1.496, 5.423], [9.302, 11.732, 3.422], [9.308, 7.685, 5.227], [8.496, 4.806, 3.0], [0.124, 13.421, 13.14], [5.736, 2.108, 2.25], [4.349, 14.637, 4.755], [13.394, 11.365, 10.469], [7.794, 2.383, 5.514], [14.135, 2.46, 13.589], [10.851, 10.88, 6.674], [0.654, 5.727, 14.554], [3.331, 11.636, 6.258], [3.901, 13.845, 12.667], [1.865, 9.927, 9.008], [3.779, 6.754, 12.815], [4.154, 3.154, 6.098], [2.174, 13.122, 9.923], [0.512, 6.866, 7.952], [0.298, 1.268, 8.922], [3.156, 10.85, 2.594], [8.643, 5.069, 8.191]], "Sb": [[1.192, 11.542, 3.874], [6.487, 4.255, 4.468], [11.56, 11.785, 4.509], [3.117, 8.204, 0.009], [6.799, 0.213, 3.484], [5.418, 3.715, 11.454], [11.434, 10.054, 9.7], [5.877, 7.899, 12.153], [1.848, 7.336, 9.987], [8.488, 9.97, 6.03], [11.604, 7.8, 6.129], [10.265, 2.976, 7.13], [3.021, 5.315, 6.629], [10.339, 7.977, 2.117], [4.623, 0.896, 0.125], [12.919, 11.823, 12.86], [2.944, 2.17, 4.025], [14.371, 0.202, 3.792], [2.046, 0.336, 11.454], [11.744, 5.463, 2.488], [14.159, 7.011, 1.815], [12.17, 1.573, 0.232], [12.697, 0.369, 8.807], [6.971, 7.164, 1.631], [9.343, 12.398, 10.82], [8.127, 4.942, 10.614], [6.885, 6.351, 6.781], [12.517, 9.082, 3.669], [3.849, 9.419, 7.237], [14.43, 10.747, 1.496], [10.038, 11.444, 1.093], [5.791, 10.784, 9.033], [1.725, 14.233, 7.771], [6.382, 2.277, 7.622], [13.778, 5.184, 12.704], [8.565, 13.805, 0.107], [0.936, 3.096, 0.79], [9.542, 2.425, 11.177], [0.283, 4.3, 8.145], [4.977, 11.636, 4.355], [14.497, 9.999, 7.733], [1.7, 12.247, 14.683], [5.076, 14.419, 7.138], [3.271, 6.839, 3.997], [5.818, 14.352, 11.141], [12.325, 7.211, 9.66], [6.841, 1.695, 12.941], [8.174, 3.224, 1.016]], "Te": [[12.222, 5.153, 5.329], [7.272, 12.856, 6.397], [7.978, 9.02, 8.701], [5.86, 8.917, 4.792], [5.783, 9.398, 0.006], [6.19, 12.9, 1.481], [0.819, 9.048, 5.247], [14.126, 12.73, 6.944], [11.072, 14.02, 12.439], [11.997, 3.213, 9.56], [10.611, 3.809, 14.217], [10.509, 6.558, 11.649], [14.273, 7.975, 11.638], [4.599, 5.65, 1.796], [9.558, 0.801, 2.265], [8.748, 0.957, 8.798], [7.603, 5.748, 13.973], [2.052, 10.083, 12.904], [3.91, 1.946, 9.809], [10.019, 9.879, 12.112], [12.214, 8.008, 14.664], [3.26, 3.153, 13.822], [1.215, 4.391, 10.794], [1.683, 0.298, 1.77], [7.089, 12.112, 12.469], [11.981, 0.83, 6.119], [12.522, 12.848, 1.373], [12.993, 2.506, 2.839], [1.289, 4.819, 3.746]]}}, "run_times": ["melt and quench on a learned NEP in LAMMPS, and an anneal on PET-MAD-S 1.6, 6 runs (99 to 101 atoms): 672 to 1,347 s each on 4 vCPUs (AMD EPYC, Intel Xeon).", "r²SCAN+rVV10 relaxation in VASP, 6 runs (99 to 101 atoms): 1,089 to 2,210 s each on 16 vCPUs (AMD EPYC, Intel Xeon).", "r²SCAN response to a field in VASP, 3 runs (99 to 101 atoms): 3,139 to 4,741 s each on 16 vCPUs (AMD EPYC, Intel Xeon).", "r²SCAN+rVV10 force constants in VASP, 3 runs (99 to 101 atoms): 458 to 925 s each on 16 vCPUs (AMD EPYC, Intel Xeon).", "r²SCAN+rVV10 elastic constants in VASP, 6 runs (99 to 101 atoms): 1,180 to 2,158 s each on 16 vCPUs (AMD EPYC, Intel Xeon).", "HSE06 levels in VASP, 4 runs (99 to 101 atoms): 146 to 237 s each on 16 vCPUs (AMD EPYC, Intel Xeon).", "r²SCAN optical spectrum in VASP, 4 runs (99 to 101 atoms): 504 to 916 s each on 16 vCPUs (AMD EPYC, Intel Xeon).", "r²SCAN response to a field in VASP, with no result: 6,278 s on 16 vCPUs (Intel Xeon)."]}